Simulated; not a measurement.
{"formula": "Na3Cl", "space_group": "P4/mmm", "property": "orbital make-up of the electronic states", "method": {"name": "r²SCAN+rVV10, with Löwdin's projections of the states", "program": "our DFT code", "known_error": "In our tests on 61 crystals, our DFT code and VASP agreed within 0.05 eV on a centre and 1 point on a share nine times in ten, but another choice of orbitals often changes a share by 10 to 60% of itself, and typically moves a centre by 0.1 eV, or by 0.3 for an early metal's d and 0.7 for a metal's p."}, "notes": ["Our DFT code projects the states on free atoms' orbitals, made orthogonal by Löwdin's method, and our own script averages over energy, so counts and shares are approximate.", "A shell's centre is the mean energy of the middle 80% of its filled states, over all its element's atoms, and its marks are the means around their 10% and 90% points. Its count includes its share of the bonds, so a formally empty shell has one too.", "Energies are from the Fermi level, and states are counted down to −17 eV. A shell may have gaps between its marks, so its centre is a mean and needn't be a level. Weight in a distant band can pull a mark far out, and the centre too.", "Densities of states are of both spins, and are converged to about 5%, except beside narrow peaks and in dips. Those at the Fermi level are averaged over about 0.1 eV, so beside a steep edge they take in its tail."], "caution": "Some of these results are doubtful; see the notes after them.", "structure": {"cell": {"a": 3.484, "c": 9.556}, "sites": [["Na", "1a", 0, 0, 0], ["Na", "2h", 0.5, 0.5, 0.3258], ["Cl", "1b", 0, 0, 0.5]], "relaxed_in": "r²SCAN+rVV10", "starting_structure": "a calculated one from the Open Quantum Materials Database"}, "values": {"filled_shells": {"Cl 3p": {"electrons_per_atom": 5.8, "centre_eV": -5.73, "lower_mark_eV": -6.6, "upper_mark_eV": -4.7}}, "states_at_the_fermi_level_per_eV_per_atom": 0.28, "mean_states_per_eV_per_atom_in_ranges_from_the_fermi_level": {"−1.5 to 0 eV": 0.23, "−0.3 to 0 eV": 0.28, "0 to 0.3 eV": 0.28, "0 to 1.5 eV": 0.27}, "shares_at_the_fermi_level_percent": {"Cl 3p": 4, "the rest": 96}, "states_at_the_fermi_level_per_eV_per_atom_of_its_element": {"Cl 3p": 0.043}}, "ground_state": {"method": "r²SCAN+rVV10", "program": "our DFT code", "energy_above_hull_meV_per_atom": 142, "magnetic_order": "none"}, "notes_on_the_results": {"notes": ["Within 1.5 eV of the Fermi level the density of states, per eV and atom and averaged over about 0.1 eV, is highest (0.35) at the upper end of that range. Within 1.5 eV of the Fermi level it is lowest (0.14) at the lower end of that range.", "The rest of the states lies in shells that aren't named, such as most elements' outer s, or in no orbital, as between the atoms. At the Fermi level it is so large that the named shells are a poor description. Most metals' empty p shells aren't projected on, so their neighbours' counts and shares take in part of that weight.", "The remaining notes are on the crystal's structure and ground state.", "The crystal's relaxation moved far from the starting structure."]}, "run_times": {"this_property": ["Our DFT code, r²SCAN+rVV10 single point with density of states (4 atoms, 400 k-points, 2,527-point k-mesh for the density of states): 15 s on 4 vCPUs (AMD EPYC)."]}}